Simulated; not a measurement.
{"formula": "BaGaH5", "space_group": "P2_1", "property": "Seebeck coefficient against doping and temperature", "of": {"carriers": "holes"}, "method": {"name": "Boltzmann equation at a constant relaxation time, on r²SCAN's bands with spin–orbit coupling", "program": "The DFT code and BoltzTraP2 26.3.1", "known_error": "In our only tests with gaps over 1 eV in r²SCAN, on three oxides and TiCoSb, whose gaps reach 2.2 eV, it fell short of all 14 measured coefficients, typically by a third. Our checks add no k-points between the lines that a note describes, so a value can occasionally be off by several times what they show, above all where many bands cross near an edge, as in a supercell."}, "notes": ["Each mass is that of one parabolic band with as many holes and the same conductivity or Seebeck coefficient.", "The values without an axis are for grains of all orientations side by side. In so low a symmetry the axes are the conductivity's principal ones, which are found anew at each doping and temperature.", "While one sign of carrier conducts, the coefficient depends on how the relaxation time changes with energy, and not on its length. The second set of values has scattering in proportion to the density of states, which in doped crystals missed measurements by more, nearly always falling short, and sometimes had the wrong sign.", "The highest power factor is sought among the dopings of 10¹⁷ to 10²¹ per cm³ that give the coefficient the carriers' own sign, and leave the Fermi level within 0.5 eV of the gap.", "Doping only moves the Fermi level in the static crystal's bands, which is crude at 10²¹ per cm³. Phonon drag and polarons are left out, and whether the crystal can be so doped or so heated isn't calculated.", "The remaining notes are on the crystal's structure and ground state.", "The gap in r²SCAN is typically 20 to 30% too narrow, by our tests."], "structure": {"cell": {"a": 4.991, "b": 4.564, "c": 8.623, "beta": 90.03}, "sites": [["Ba", "2a", 0.2491, 0, 0.3375], ["Ga", "2a", 0.2514, 0.0892, 0.8586], ["H", "2a", -0.0037, 0.9839, 0.7627], ["H", "2a", 0.2477, 0.9724, 0.0283], ["H", "2a", 0.2507, 0.4965, 0.5162], ["H", "2a", 0.2513, 0.4359, 0.8415], ["H", "2a", 0.4894, 0.4842, 0.2333]], "relaxed_in": "r²SCAN", "starting_structure": "a calculated one from the Materials Project"}, "values": {"net_doping_per_cm3": [1e+18, 1e+19, 1e+20, 1e+21], "seebeck_coefficient_microvolt_per_K": {"300 K": [496, 300, 126, 47], "600 K": [599, 402, 215, 87], "900 K": [675, 478, 285, 126]}, "seebeck_coefficient_with_scattering_by_density_of_states_microvolt_per_K": {"300 K": [444, 250, 80, -45], "600 K": [531, 334, 144, -15], "900 K": [596, 398, 204, 27]}, "seebeck_coefficient_by_axis_microvolt_per_K": {"best conducting": {"300 K": [491, 295, 121, 61], "600 K": [598, 401, 216, 105], "900 K": [683, 486, 295, 142]}, "second": {"300 K": [497, 302, 128, 47], "600 K": [600, 403, 216, 85], "900 K": [675, 478, 285, 123]}, "third": {"300 K": [502, 306, 132, 26], "600 K": [598, 401, 211, 61], "900 K": [663, 465, 270, 99]}}, "conductivity_over_relaxation_time_1e18_per_ohm_m_s": {"300 K": [0.026, 0.26, 2.4, 13], "600 K": [0.02, 0.2, 1.9, 11], "900 K": [0.013, 0.13, 1.2, 8.2]}, "conductivity_over_relaxation_time_by_axis_1e18_per_ohm_m_s": {"best conducting": {"300 K": [0.033, 0.32, 2.9, 16], "600 K": [0.025, 0.24, 2.2, 14], "900 K": [0.016, 0.16, 1.5, 11]}, "second": {"300 K": [0.024, 0.24, 2.3, 13], "600 K": [0.019, 0.19, 1.8, 11], "900 K": [0.013, 0.13, 1.2, 7.9]}, "third": {"300 K": [0.02, 0.2, 1.9, 11], "600 K": [0.016, 0.16, 1.5, 8.3], "900 K": [0.01, 0.1, 0.97, 6.0]}}, "fermi_level_below_the_valence_band_top_eV": {"300 K": [-0.09, -0.02, 0.06, 0.24], "600 K": [-0.23, -0.11, 0.02, 0.2], "900 K": [-0.43, -0.25, -0.07, 0.15]}, "conductivity_mass_in_electron_masses": {"300 K": [1.1, 1.1, 1.2, 2.1], "600 K": [1.4, 1.4, 1.5, 2.6], "900 K": [2.1, 2.2, 2.3, 3.4]}, "seebeck_mass_in_electron_masses": {"300 K": [1.0, 1.0, 1.0, 1.6], "600 K": [1.1, 1.1, 1.2, 1.5], "900 K": [1.4, 1.4, 1.4, 1.6]}, "highest_power_factor_over_relaxation_time_1e10_W_per_m_K2_s": {"300 K": 3.8, "600 K": 9.6, "900 K": 14}, "doping_at_that_power_factor_per_cm3": {"300 K": 8e+19, "600 K": 3e+20, "900 K": 5e+20}, "seebeck_coefficient_at_that_power_factor_microvolt_per_K": {"300 K": 144, "600 K": 145, "900 K": 167}, "gap_of_these_bands_eV": 3.59}, "ground_state": {"method": "r²SCAN", "program": "dft", "energy_above_hull_meV_per_atom": 0, "magnetic_order": "none"}, "notes_on_the_results": {"notes": ["The bands have a gap of 3.59 eV, against a gap of 3.59 eV without spin–orbit coupling.", "Within 0.3 eV of their top, the valence bands have maxima at the zone-boundary point k = (0, 0, 0.5) (one valley), at the zone-boundary point k = (0.5, 0, 0) (one valley, 0.24 eV lower) and at the zone-boundary point k = (0.5, 0, 0) (one valley, 0.27 eV lower). Here k is in the reciprocal axes of the conventional cell. Valleys with a barrier of under 15 meV between them count as one. Where two bands cross, the interpolation can make the crossing look like a valley.", "The sums count the calculated bands' states within 1.2 eV of the band edges, with BoltzTraP2's limit on the Fermi function's argument (fd._FD_XMAX) set to 60. For the second set, our script finds the mean squared velocity at each energy in bins of 0.005 meV, on up to eight randomly shifted k-meshes.", "BoltzTraP2 interpolated the bands from 1,160 k-points that symmetry leaves distinct, and misses further points near the edges by about 1 meV. The crystal's lattice planes lie up to 8.6 Å apart, so each k-point near a band edge was put on a line of 12 across the zone, at right angles to those planes. As a check, the sums were repeated with lines of half as many, and with a Fourier series that is smoother from one line to the next, each time with other random shifts. That changes the given tables of Seebeck coefficients and conductivities by 1% or less, with a coefficient's size taken as at least 86 μV/K and at most 500.", "The remaining notes are on the crystal's structure and ground state.", "The crystal's structure is within 0.1 Å of space group Pmn2_1."]}, "run_times": {"this_property": ["r²SCAN+SOC single point with band energies, 3 runs (14 atoms, 48 k-points): from 21 s (bands at 145 k-points) to 25 s (bands at 152 k-points) on 16 vCPUs (Intel Xeon), summing to 69 s.", "r²SCAN+SOC single point with band energies, 4 runs (14 atoms, 48 k-points, bands at 211 k-points): 67 s to 2.0 min each on 16 vCPUs (Intel Xeon), summing to 6.5 min.", "BoltzTraP2, band interpolation and Boltzmann transport, 3 runs (14 atoms, 16 bands): from 23 s (867 irreducible k-points) to 26 s (1,160 irreducible k-points) on 4 vCPUs (AMD EPYC), summing to 73 s.", "BoltzTraP2, band interpolation and search for valleys (14 atoms, 16 bands, 322 irreducible k-points): 5 s on 4 vCPUs (AMD EPYC).", "Together these used 2.1 vCPU-hours."]}}